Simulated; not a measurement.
{"series": "Guests in β-Ta, between the sites", "what_changes": "the guest", "about": "These values are gathered from the members' own records, and the series may have further members that aren't given here. A pair of members is compared in the methods that have both. The methods disagree on it if two put it in opposite orders, each by more than any stated margin, and it's otherwise too close to tell if one is within that margin. Signs are counted likewise. A percentage is null where the mean size is within the margin. Agreement between methods doesn't show that they're right.", "quantities": [{"quantity": "the solution energy from the guest's element, in eV", "methods_and_checks": ["Calculated in the DFT code at 0 K, at r²SCAN's structures, which began from a learned potential's search. The other methods are single points. These solution energies haven't been checked against measurements."], "members": [{"member": "Li", "r²SCAN": 3.05, "PBEsol": 3.02, "RPBE": 3.01, "optB86b-vdW": 2.99}, {"member": "Be", "r²SCAN": 1.42, "PBEsol": 1.48, "RPBE": 1.36, "optB86b-vdW": 1.41}, {"member": "Si", "r²SCAN": 1.16, "PBEsol": 1.01, "RPBE": 1.17, "optB86b-vdW": 1.13}, {"member": "Cr", "r²SCAN": 2.75, "PBEsol": 2.41, "RPBE": 2.46, "optB86b-vdW": 2.34}, {"member": "Mn", "r²SCAN": 2.02, "PBEsol": 1.58, "RPBE": 1.66, "optB86b-vdW": 1.51}, {"member": "Fe", "r²SCAN": 1.86, "PBEsol": 1.27, "RPBE": 1.43, "optB86b-vdW": 1.25}, {"member": "Co", "r²SCAN": 1.44, "PBEsol": 1.18, "RPBE": 1.26, "optB86b-vdW": 1.14}, {"member": "Ni", "r²SCAN": 1.42, "PBEsol": 1.38, "RPBE": 1.4, "optB86b-vdW": 1.33}, {"member": "Cu", "r²SCAN": 2.45, "PBEsol": 2.46, "RPBE": 2.46, "optB86b-vdW": 2.43}, {"member": "Zn", "r²SCAN": 2.79, "PBEsol": 2.81, "RPBE": 2.85, "optB86b-vdW": 2.77}, {"member": "Ru", "r²SCAN": 2.0, "PBEsol": 2.13, "RPBE": 2.01, "optB86b-vdW": 2.04}, {"member": "Rh", "r²SCAN": 1.7, "PBEsol": 1.78, "RPBE": 1.68, "optB86b-vdW": 1.71}, {"member": "Pd", "r²SCAN": 2.51, "PBEsol": 2.45, "RPBE": 2.44, "optB86b-vdW": 2.41}, {"member": "Ag", "r²SCAN": 4.43, "PBEsol": 4.24, "RPBE": 4.29, "optB86b-vdW": 4.21}, {"member": "Ir", "r²SCAN": 1.54, "PBEsol": 1.73, "RPBE": 1.54, "optB86b-vdW": 1.61}], "agreement": {"margin": 0.05, "PBEsol against r²SCAN": {"on_each_member's_sign": {"agree": 15, "disagree": 0}, "on_each_pair's_order": {"agree": 90, "disagree": 6, "too_close_to_tell": 9}, "mean_difference": -0.107, "mean_absolute_difference_as_percent_of_the_mean_size": 8.0, "mean_absolute_difference_in_changes_between_members_as_percent_of_their_mean_size": 26.8}, "RPBE against r²SCAN": {"on_each_member's_sign": {"agree": 15, "disagree": 0}, "on_each_pair's_order": {"agree": 93, "disagree": 2, "too_close_to_tell": 10}, "mean_difference": -0.101, "mean_absolute_difference_as_percent_of_the_mean_size": 5.2, "mean_absolute_difference_in_changes_between_members_as_percent_of_their_mean_size": 17.2}, "optB86b-vdW against r²SCAN": {"on_each_member's_sign": {"agree": 15, "disagree": 0}, "on_each_pair's_order": {"agree": 90, "disagree": 8, "too_close_to_tell": 7}, "mean_difference": -0.151, "mean_absolute_difference_as_percent_of_the_mean_size": 7.7, "mean_absolute_difference_in_changes_between_members_as_percent_of_their_mean_size": 24.6}}}, {"quantity": "the migration barrier as an interstitial, along the easiest direction, in eV", "methods_and_checks": ["Calculated in the DFT code at 0 K, at r²SCAN's structures, which began from a learned potential's search. The other methods are single points. Fast diffusers' activation energies in Ti and Zr were on average 24% off the measured ones. That misses our mark for the values."], "members": [{"member": "Li", "r²SCAN": 0.77, "PBEsol": 0.76, "RPBE": 0.71, "optB86b-vdW": 0.74}, {"member": "Be", "r²SCAN": 0.92, "PBEsol": 0.89, "RPBE": 0.85, "optB86b-vdW": 0.89}, {"member": "Si", "r²SCAN": 1.2, "PBEsol": 1.23, "RPBE": 1.06, "optB86b-vdW": 1.18}, {"member": "Cr", "r²SCAN": 1.26, "PBEsol": 1.25, "RPBE": 1.16, "optB86b-vdW": 1.24}, {"member": "Mn", "r²SCAN": 1.4, "PBEsol": 1.36, "RPBE": 1.28, "optB86b-vdW": 1.34}, {"member": "Fe", "r²SCAN": 1.33, "PBEsol": 1.29, "RPBE": 1.21, "optB86b-vdW": 1.26}, {"member": "Co", "r²SCAN": 1.18, "PBEsol": 1.16, "RPBE": 1.07, "optB86b-vdW": 1.13}, {"member": "Ni", "note": "Its own record lists a doubt.", "r²SCAN": 1.07, "PBEsol": 1.03, "RPBE": 0.97, "optB86b-vdW": 1.01}, {"member": "Cu", "r²SCAN": 0.92, "PBEsol": 0.88, "RPBE": 0.83, "optB86b-vdW": 0.86}, {"member": "Zn", "r²SCAN": 0.91, "PBEsol": 0.89, "RPBE": 0.82, "optB86b-vdW": 0.87}, {"member": "Ru", "r²SCAN": 1.35, "PBEsol": 1.27, "RPBE": 1.19, "optB86b-vdW": 1.22}, {"member": "Rh", "r²SCAN": 1.34, "PBEsol": 1.29, "RPBE": 1.21, "optB86b-vdW": 1.26}, {"member": "Pd", "r²SCAN": 1.23, "PBEsol": 1.1, "RPBE": 1.11, "optB86b-vdW": 1.08}, {"member": "Ag", "note": "Its own record lists a doubt.", "r²SCAN": 1.1, "PBEsol": 0.94, "RPBE": 1.08, "optB86b-vdW": 0.94}, {"member": "Ir", "r²SCAN": 0.93, "PBEsol": 0.87, "RPBE": 0.85, "optB86b-vdW": 0.82}], "agreement": {"margin": 0.05, "all methods": {"on_each_member's_sign": {"agree": 15, "disagree": 0}, "on_each_pair's_order": {"agree": 80, "disagree": 1, "too_close_to_tell": 24}}, "PBEsol against r²SCAN": {"on_each_member's_sign": {"agree": 15, "disagree": 0}, "on_each_pair's_order": {"agree": 83, "disagree": 0, "too_close_to_tell": 22}, "mean_difference": -0.0467, "mean_absolute_difference_as_percent_of_the_mean_size": 4.5, "mean_absolute_difference_in_changes_between_members_as_percent_of_their_mean_size": 21.9}, "RPBE against r²SCAN": {"on_each_member's_sign": {"agree": 15, "disagree": 0}, "on_each_pair's_order": {"agree": 84, "disagree": 0, "too_close_to_tell": 21}, "mean_difference": -0.101, "mean_absolute_difference_as_percent_of_the_mean_size": 8.9, "mean_absolute_difference_in_changes_between_members_as_percent_of_their_mean_size": 17.0}, "optB86b-vdW against r²SCAN": {"on_each_member's_sign": {"agree": 15, "disagree": 0}, "on_each_pair's_order": {"agree": 85, "disagree": 0, "too_close_to_tell": 20}, "mean_difference": -0.0713, "mean_absolute_difference_as_percent_of_the_mean_size": 6.3, "mean_absolute_difference_in_changes_between_members_as_percent_of_their_mean_size": 22.5}}}]}